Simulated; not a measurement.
{"film": "amorphous In–Ga oxide (In:Ga = 1:1)", "defect": "an oxygen vacancy", "method": "Plane-wave PAW DFT in VASP 6.6.1, with the potentials In_d, Ga_d_GW, Zn, O and H, at 450 eV, in a periodic amorphous cell of about 72 metal atoms, made self-consistent at the one k-point (¼, ¼, ¼). Each run begins with a rough one in PBEsol, which in a charged cell gives a BRMIX warning, as it starts from neutral atoms. Every run is a single point at a structure that r²SCAN relaxed in our DFT code, in a cell that a learned potential had quenched. A defect's structure is a minimum from a search about one site. It needn't be the lowest there, nor its charge the stable one. The cell has one defect for about 100 O, and a uniform background cancels any charge. Its O are matched to the perfect film's by the least movement, which also names any vacant site, and a distance from the defect is from the nearest of that site and its H. r²SCAN and LAK are meta-GGAs, and HSE06 is a screened hybrid. A quadrupole coupling, as NMR sees it, is C_Q = eQV_zz/h, where V_zz is the largest principal value in size of the electric field gradient at the nucleus, with the atoms at rest and no spin. η is that tensor's asymmetry, from 0 to 1, and near 1 the sign of C_Q means little. Q is 2.85783 for ²H, −25.58 for ¹⁷O, 772 for ¹¹⁵In, 107 for ⁷¹Ga and 122 for ⁶⁷Zn, in mb (Pyykkö, Mol. Phys. 116, 1328, 2018), the last good to 8%. The cores are frozen, so their polarisation is left out. The atoms described are any H, any hydroxyl's O, the nearest metal to any H on metal and, where electrons are trapped, the nearby metal or pair of metals whose spheres gain most s electrons in r²SCAN. Beside an H, those must also match the metals that hold the electrons in our DFT code. If that leaves no O or no metal, the most changed one is added, which is that within 4 Å whose 1s level the defect moves most, up or down. In, Ga and Zn count as bonded to O within 2.65, 2.35 and 2.5 Å, and to H within 2.45, 2.2 and 2.25, and H to O within 1.3.", "film's_making": "The film is modelled by 8 cubic, periodic and stoichiometric cells of 180 atoms, with no surface and no hydrogen of their own. A learned potential cooled each from a melt, at 10 K/ps from 1,900 to 700 K, at no pressure. r²SCAN relaxed the cells to zero pressure, though a cube keeps a shear stress of about 1 GPa, and aged them: it put a vacancy (neutral, and +2) or a proton at each O, or a hydride beside each metal atom, relaxed, undid that and relaxed again, and kept any form that was over 0.04 eV lower with no O–O or metal–metal bond. A wider search can still find lower ones. A sputtered or ALD film isn't made so, and its structure may differ.", "known_errors": "Against PySCF's r²SCAN with all electrons in 11 small molecules, the gradients at In, Ga and Zn were on average 10 to 12% too small with the usual potentials, and 2 to 4% with semicore ones, which free the next s and p shells. With either they were about 4% too small at O, and 3% too large at H. In four cells of amorphous InGaZnO₄, semicore potentials raised In's by 10%, Ga's by 9% and Zn's by 4%. No value here is corrected for that. In five defects' cells with the usual potentials, a cutoff of 600 eV or four k-points moved an element's in r²SCAN by under 1% on average. No larger cell was tried, and no second code has repeated a film.", "lab_check": "Against seven measured couplings of Zn, Ga and O in crystalline oxides and hydroxides, r²SCAN's median miss was 20%, which misses our bar of 15%, LAK's 20% and HSE06's 18%. r²SCAN's were 20 to 26% too small at three Ga, 43% at the one Zn, and up to 17% too large at three O. With semicore potentials, which we tried afterwards, its median miss was 18%. We found none at In or H, or in a film.", "series": "Quadrupole couplings: oxygen vacancies in amorphous In–Ga oxide (In:Ga = 1:1)", "cell": {"name": "cell 8, site 135", "atoms_with_no_defect": "In36 Ga36 O108", "side_Å": 13.16, "film's_density_g/cm³": 6.02}, "charge": "0", "metals_about_the_vacant_site_in_the_perfect_film": "InGa2", "atoms_within_4_Å_of_the_defect_or_described_below,_by_their_numbers_in_this_cell,_xyz_in_Å": "the vacant site: 0.00 0.00 0.00; Ga 63: 1.04 -0.61 -0.77; O 145: 1.60 0.08 0.85; In 11: -1.58 -0.34 -0.91; Ga 50: 0.31 0.14 2.19; O 81: -1.19 -1.01 2.18; O 143: -2.64 1.14 0.18; O 118: -0.42 1.83 2.40; O 124: 2.51 0.09 -1.73; O 127: 1.64 -2.42 -1.23; O 167: -0.94 -1.88 -2.54; O 85: 0.92 -2.69 1.70; O 120: -2.51 -2.17 -0.29; In 15: 3.26 1.39 0.47; O 166: -1.21 1.33 -3.15; Ga 60: -0.83 -2.89 2.17; O 99: 0.33 3.71 0.28; In 13: -2.49 1.98 2.10; O 157: 1.53 -0.17 3.54; Ga 59: 0.70 3.27 2.04", "nuclei": [{"nucleus": "¹⁷O of atom 157", "is": "the most changed O within 4 Å", "neighbours_(and_how_many_O_each_metal_has)": "Ga at 1.84 Å (4 O), Ga at 1.84 Å (4 O), In at 2.16 Å (6 O)", "from_the_defect_Å": 3.86, "in_the_perfect_film": "Ga at 1.89 Å (5 O), Ga at 1.89 Å (5 O), In at 2.17 Å (6 O)", "moved_from_there_Å": 0.24, "in_the_perfect_film_in_r²SCAN": {"C_Q_MHz": -4.31, "η": 0.92}, "C_Q_MHz": {"r²SCAN": 4.49, "LAK": 4.21, "HSE06": 4.68}, "η": {"r²SCAN": 0.89, "LAK": 0.93, "HSE06": 0.86}}, {"nucleus": "¹¹⁵In of atom 11", "is": "a metal with a share of the trapped electrons", "neighbours": "O at 2.12, 2.15, 2.21 and 2.33 Å; nearest metal Ga at 2.63 Å", "from_the_defect_Å": 1.85, "in_the_perfect_film": "O at 2.05, 2.09, 2.11, 2.15 and 2.16 Å; nearest metal Ga at 3.17 Å", "moved_from_there_Å": 0.21, "s_electrons_gained_in_r²SCAN": 0.11, "in_the_perfect_film_in_r²SCAN": {"C_Q_MHz": 267, "η": 0.23}, "C_Q_MHz": {"r²SCAN": 299, "LAK": -306, "HSE06": -317}, "η": {"r²SCAN": 0.97, "LAK": 0.98, "HSE06": 0.99}}, {"nucleus": "⁷¹Ga of atom 63", "is": "a metal with a share of the trapped electrons", "neighbours": "O at 1.85, 1.89 and 1.96 Å; nearest metal In at 2.63 Å", "from_the_defect_Å": 1.43, "in_the_perfect_film": "O at 1.83, 1.84, 1.86 and 1.87 Å; nearest metal Ga at 2.88 Å", "moved_from_there_Å": 0.62, "s_electrons_gained_in_r²SCAN": 0.1, "in_the_perfect_film_in_r²SCAN": {"C_Q_MHz": -17.5, "η": 0.73}, "C_Q_MHz": {"r²SCAN": 23.8, "LAK": 24.4, "HSE06": 24.5}, "η": {"r²SCAN": 0.57, "LAK": 0.66, "HSE06": 0.6}}], "other_atoms_within_4_Å": {"columns": "the atom (and its neighbours), its distance from the defect in Å, C_Q in MHz in the perfect film in r²SCAN, the same here in r²SCAN, LAK and HSE06, and η here in r²SCAN", "rows": ["O 145 (InGa2) 1.81 3.46 4.90 4.53 5.16 0.57", "Ga 50 (4 O, was 5 O) 2.22 -20.2 -10.0 -10.0 -10.4 0.38", "O 81 (Ga3) 2.68 5.30 -5.09 -4.93 -5.22 0.95", "O 143 (In2Ga) 2.88 5.48 5.69 5.23 5.95 0.20", "O 118 (InGa2) 3.05 5.75 5.34 4.89 5.59 0.43", "O 124 (In2Ga) 3.05 3.62 2.12 1.95 2.28 0.82", "O 127 (In2Ga2) 3.17 -3.43 -2.39 -2.38 -2.36 0.89", "O 167 (In2Ga2, was In2Ga) 3.30 4.54 4.56 4.40 4.78 0.54", "O 85 (In2Ga) 3.31 4.49 5.20 4.89 5.42 0.06", "O 120 (In2Ga) 3.33 3.75 3.74 3.52 3.88 0.62", "In 15 (5 O) 3.57 317 -251 -250 -265 0.60", "O 166 (InGa2) 3.63 4.05 4.47 4.22 4.68 0.51", "Ga 60 (4 O) 3.71 30.9 33.1 33.0 34.1 0.21", "O 99 (InGa2) 3.74 5.81 5.29 4.88 5.52 0.07", "In 13 (5 O) 3.81 172 209 206 219 0.22", "Ga 59 (4 O) 3.91 -14.2 -10.3 -10.3 -10.7 0.48"]}, "run_times": ["r²SCAN ground state, with core levels and field gradients, in VASP, 2 runs (179 to 180 atoms): 702 to 1,024 s each on 16 vCPUs (AMD EPYC).", "LAK ground state, with core levels and field gradients, in VASP (179 atoms): 958 s on 16 vCPUs (AMD EPYC).", "HSE06 ground state, with core levels and field gradients, in VASP (179 atoms): 3,091 s on 16 vCPUs (AMD EPYC)."]}